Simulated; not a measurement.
{"formula": "AlF3", "space_group": "Im-3", "property": "lattice thermal conductivity", "of": {"temperature_K": 300}, "method": {"name": "the phonons' Boltzmann equation with three-phonon, four-phonon and isotope scattering, and wave-like tunnelling between branches, on forces from r²SCAN", "program": "The DFT code, phono3py 4.13 and FourPhonon 1.3, with our own scripts for the force constants", "known_error": "In our test of r²SCAN near 300 K on 44 crystals that are bonded in three dimensions, it lay typically 13% above single crystals' measured values and 50% above polycrystals', and one in ten was off by a factor of 2."}, "notes": ["The conductivity is a mean over directions, for the perfect lattice as it is at 0 K, whether or not that survives to this temperature.", "The force constants were fitted to the forces in 54 randomly displaced supercells, with Born charges found by perturbation theory with r²SCAN.", "The strongest bonds set the cubic forces' share, which says little of a loosely held atom.", "The carriers' medians are weighted by the heat that each mode carries, and that of the free path needn't be the product of the other two. These medians follow whichever modes still carry the heat, so more scattering can raise them.", "Branches are counted from the lowest at each wavevector.", "The phonons' mesh has 343 wavevectors, and a listed mode's share of the heat is that of all its equivalent wavevectors together. The modes nearest Γ also stand for the longer waves that the mesh misses, so their shares, and those of the lowest frequencies, depend on the mesh.", "Tunnelling between branches is in the conductivity, and is left out of the shares of the heat and of the medians.", "Wavevectors q are in the reciprocal axes of the conventional cell.", "The remaining notes are on the crystal's structure and ground state.", "The gap of a halide in r²SCAN is typically 25 to 35% too narrow, by our tests."], "values": {"conductivity_W_per_m_K": 15, "isotopically_pure_conductivity_W_per_m_K": 15, "conductivity_in_100_nm_grains_W_per_m_K": 13, "frequency_below_which_heat_is_carried_in_100_nm_grains_cm-1": {"50%": 197, "90%": 450}, "percent_of_heat_by_the_lowest_three_branches_in_100_nm_grains": 26, "lattice_thermal_diffusivity_mm2_per_s": 5.4, "isochoric_heat_capacity_MJ_per_m3_K": 2.79, "heat_carriers": {"median_free_path_nm": 9.6, "median_speed_km_per_s": 3.5, "median_lifetime_ps": 3.2, "percent_of_heat_capacity_that_carries_half_the_heat": 10}, "frequency_below_which_heat_is_carried_cm-1": {"50%": 175, "90%": 427}, "percent_of_heat_by_frequency_cm-1": {"0 to 100": 24, "100 to 200": 33, "200 to 300": 15, "300 to 400": 14, "400 to 500": 9, "500 to 600": 4, "over 600": 2}, "percent_of_heat_by_branch": {"1": 18, "2": 9, "3": 8, "4": 3, "5": 4, "6": 3, "7 to 48": 56}, "modes_that_carry_the_most_heat": [{"branch": 1, "at": "q = (1/7, 1/7, 0)", "equivalent_wavevectors": 12, "frequency_cm-1": 40, "speed_km_per_s": 4.2, "lifetime_ps": 44, "percent_of_heat": 8.0}, {"branch": 3, "at": "q = (1/7, 1/7, 0)", "equivalent_wavevectors": 12, "frequency_cm-1": 62, "speed_km_per_s": 6.0, "lifetime_ps": 6.7, "percent_of_heat": 2.6}, {"branch": 1, "at": "q = (2/7, 2/7, 0)", "equivalent_wavevectors": 12, "frequency_cm-1": 80, "speed_km_per_s": 4.1, "lifetime_ps": 16, "percent_of_heat": 1.8}, {"branch": 1, "at": "q = (2/7, 1/7, 1/7)", "equivalent_wavevectors": 24, "frequency_cm-1": 74, "speed_km_per_s": 4.2, "lifetime_ps": 6.1, "percent_of_heat": 1.7}, {"branch": 1, "at": "q = (2/7, 0, 0)", "equivalent_wavevectors": 6, "frequency_cm-1": 55, "speed_km_per_s": 3.8, "lifetime_ps": 27, "percent_of_heat": 1.6}, {"branch": 2, "at": "q = (2/7, 0, 0)", "equivalent_wavevectors": 6, "frequency_cm-1": 55, "speed_km_per_s": 3.8, "lifetime_ps": 26, "percent_of_heat": 1.6}, {"branch": 2, "at": "q = (1/7, 1/7, 0)", "equivalent_wavevectors": 12, "frequency_cm-1": 50, "speed_km_per_s": 4.7, "lifetime_ps": 4.3, "percent_of_heat": 1.1}, {"branch": 3, "at": "q = (2/7, 1/7, 1/7)", "equivalent_wavevectors": 24, "frequency_cm-1": 99, "speed_km_per_s": 4.8, "lifetime_ps": 3.0, "percent_of_heat": 1.1}], "heat_capacity_weighted_anharmonic_linewidth_percent_of_frequency": 1.2, "cubic_forces_at_classical_thermal_displacements_percent_of_harmonic": 13, "four_phonon_percent_of_heat_carrying_phonons_scattering": 7, "tunnelling_percent_of_conductivity": 7}, "measured": ["Measured on AlF3 (phase not stated): thermal conductivity 0.31 W/(m K) (cross-plane, 0.194-0.544 um film on sapphire)."], "structure": {"cell": {"a": 7.064}, "sites": [["Al", "8c", 0.25, 0.25, 0.25], ["F", "24g", 0, 0.2125, 0.2829]], "relaxed_in": "r²SCAN", "starting_structure": "a calculated one from the Open Quantum Materials Database"}, "ground_state": {"method": "r²SCAN", "program": "dft", "energy_above_hull_meV_per_atom": 0, "magnetic_order": "none"}, "notes_on_the_results": {"notes": ["The conductivity would be 7% higher without four-phonon scattering, and 3% lower in the relaxation-time approximation.", "Our own correction for the longest sound waves, which phono3py's mesh samples poorly, gives 6% of the conductivity.", "The grains' walls are taken to scatter every phonon. The conductivity in grains includes 1.1 W/(m K) of tunnelling, which was calculated again with the walls' scattering added to the modes' widths.", "Tunnelling isn't calculated again for the mean values without four-phonon scattering and with one isotope of each element, but is held at 1.1 W/(m K).", "By the fitted force constants, the lowest optical mode at Γ is 87 cm⁻¹, with 100% of its kinetic energy on F; and the lowest mode of the waves that double the cell, at H, is 106 cm⁻¹, with 100% of its kinetic energy on F. A mode can be low because its atoms are heavy, so these shares needn't show which atom is held most loosely.", "A separate calculation of its harmonic spectrum, by frozen waves, found no imaginary mode at its own wavevectors."]}, "run_times": {"this_property": ["Drawing of randomly displaced supercells: 2 s on 4 vCPUs (AMD EPYC).", "r²SCAN single point, 30 runs: from 5 s (80 atoms, 4 k-points) to 12 s (80 atoms, 9 k-points) on 16 vCPUs (AMD EPYC), summing to 3.6 min.", "r²SCAN single point, 28 runs: from 8 s (48 atoms, 4 k-points) to 13 s (48 atoms, 2×2×2 k-mesh) on 4 vCPUs (AMD EPYC), summing to 5.0 min.", "r²SCAN DFPT permittivity and Born charges with their ground state (16 atoms, 4×4×4 k-mesh, further k-points of its own for the field's response): 7 s on 16 vCPUs (AMD EPYC).", "phono3py and FourPhonon, phonon Boltzmann transport with three-phonon scattering and randomly sampled four-phonon processes, after a fit of force constants to given forces (16 atoms, 343 three-phonon q-points): 1.9 min on 16 vCPUs (AMD EPYC).", "Together these used 1.8 vCPU-hours."]}}